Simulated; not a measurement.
{"formula": "Fr2KGdBr6", "space_group": "Fm-3m", "property": "refractive index and optical absorption", "method": {"name": "r²SCAN+rVV10 by independent particles, moved to HSE06's gap, without excitons, local fields, phonons or spin–orbit coupling", "program": "dft", "known_error": "We have no test on magnets, and in our tests on 54 other crystals with direct gaps over 1.2 eV, it missed the refractive index measured below the gap by 3% on average."}, "notes": ["In a magnet one shift for all transitions is crude, and those within an ion's own shell, which colour many such crystals, are missing. r²SCAN+rVV10 misplaces the f levels of Gd, so the transitions from or to them are unreliable.", "Spin–orbit coupling, which is left out, narrows the band gap by an estimated 0.23 eV, and may move the onsets by as much.", "The onsets rest on HSE06's gap, which is too narrow in such halides, and leave out excitons, which lower a real edge and so take back part of that error. In our tests on five, that gap lay from 1.5 eV under the measured edge of absorption to 0.3 above it.", "The remaining notes are on the crystal's structure and ground state.", "Nearly all the compounds of Fr from which the hull is built are copies of like elements' compounds, so a missing competing phase is likelier than usual.", "The gap of a halide in r²SCAN+rVV10 is typically 25 to 35% too narrow, by our tests.", "With spin–orbit coupling a gap in r²SCAN+rVV10 is usually too narrow, so it needn't be nearer the real one than the gap without.", "r²SCAN+rVV10 can choose the wrong magnetic order, or give one to a crystal that really has none."], "caution": "The crystal's structure or ground state is in some doubt; see the notes after the results.", "structure": {"cell": {"a": 11.715}, "sites": [["Fr", "8c", 0.25, 0.25, 0.25], ["K", "4a", 0, 0, 0], ["Gd", "4b", 0.5, 0.5, 0.5], ["Br", "24e", 0.2615, 0, 0]], "relaxed_in": "r²SCAN+rVV10", "starting_structure": "a guess, made by putting other elements into another crystal's structure, with its cell estimated from like compounds, by learned potentials and a fit to DFT's volumes"}, "values": {"refractive_index_at_long_wavelengths": 1.68, "electronic_permittivity": 2.83, "refractive_index_at_589_nm": 1.71, "abbe_number": 41, "onset_of_direct_absorption_at_1_per_μm_eV": 5.43, "onset_above_band_gap_eV": 0.07, "onset_of_direct_absorption_at_10_per_μm_eV": 6.54, "direct_absorption_at_589_nm_per_μm": 0, "efficiency_of_an_ideal_solar_cell_0.5_μm_thick_by_direct_absorption_percent": 0.0}, "ground_state": {"method": "r²SCAN+rVV10", "program": "dft", "energy_above_hull_meV_per_atom": 9, "magnetic_order": "ferromagnetic", "kind_of_order_is_decided_in_this_method": false}, "notes_on_the_results": {"notes": ["Every transition is moved up by 1.60 eV, which makes the least direct gap 5.37 eV, as in HSE06. That is also its band gap.", "The transition across r²SCAN+rVV10's least direct gap, at Γ, is forbidden or nearly so: its Kane energy 2|p|²/m is under 0.01 eV. The first transition at that point whose mean Kane energy is 1 eV or more lies 1.04 eV higher.", "Up to 12 eV, the mean ε₂, smoothed by 0.1 eV, has 6 peaks, of which the lowest in energy and the most prominent are 0.33 at 5.6 eV, 2.7 at 7.6 eV, 4.1 at 9.0 eV and 5.0 at 9.9 eV.", "The remaining notes are on the crystal's structure and ground state.", "The magnetic order is undecided, since the lowest states are too close to rank with confidence. The spins lie 8.3 Å or more apart and hardly couple, so they would be paramagnetic at all but the lowest temperatures."]}, "run_times": {"this_property": ["HSE06 single point with band energies (10 atoms, 16 k-points, bands at 2 k-points, spin-polarised): 16 s on 32 vCPUs (Intel Xeon).", "r²SCAN+rVV10 single point with independent-particle optics, 2 runs (10 atoms, 128 k-points, spin-polarised): 2.5 min (1 k-point for the optics, 43 empty bands) and 17 min (80 empty bands, k·p interpolation between the k-points) on 4 vCPUs (Intel Xeon).", "Together these used 88 vCPU-minutes."]}}